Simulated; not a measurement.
{"formula": "Fe3Ni", "space_group": "I4/mmm", "property": "Bader charges", "method": {"name": "r²SCAN, with Bader's analysis of the density", "program": "our DFT code", "known_error": "In our tests on over 100 crystals, our DFT code's and VASP's mean charges of an element differed by 0.01 e in the median, and by about 0.3 e at most, in perchlorates, where our DFT code's match a calculation with all the electrons."}, "notes": ["Sites are numbered by element in the order of the structure's list, and are given only where an element's atoms differ by 0.05 e or more.", "A Bader charge is not an oxidation state: in a salt it's usually smaller, and in an alloy it also counts how the atoms share the space.", "Our own script averages the atoms' charges, and gives any maximum of the density on a bond between two like atoms of a non-metal or metalloid to those atoms.", "Electrons between the atoms, as in an electride, count as an atom's unless the density has a maximum there.", "The remaining notes are on the crystal's structure and ground state.", "r²SCAN puts the magnetic metals Cr, Fe and Co too low in energy beside many of their compounds, so one that has been made can seem unstable, most of all where that element is among its competing phases.", "r²SCAN can give a metal moments that are too large, or that the real one lacks, and can choose the wrong order."], "values": {"mean_charges_e": {"Fe": 0.15, "Ni": -0.46}, "charges_of_unlike_sites_e": {"Fe1": 0.12, "Fe2": 0.12, "Fe3": 0.23}, "mean_basin_volumes_Å3": {"Fe": 11.4, "Ni": 12.4}}, "structure": {"cell": {"a": 3.468, "c": 15.526}, "sites": [["Fe", "4c", 0, 0.5, 0], ["Fe", "4d", 0, 0.5, 0.25], ["Fe", "4e", 0, 0, 0.1249], ["Ni", "4e", 0, 0, 0.3752]], "relaxed_in": "r²SCAN", "starting_structure": "a calculated one from the Alexandria database"}, "ground_state": {"method": "r²SCAN", "program": "our DFT code", "energy_above_hull_meV_per_atom": 74, "magnetic_order": "ferromagnetic"}, "notes_on_the_results": {"notes": ["The remaining notes are on the crystal's structure and ground state.", "Another structure of this formula, one built by analogy with a form of Fe₃Co, in space group P4/mmm, lies 50 meV per atom below the crystal."]}, "run_times": {"this_property": ["Our DFT code, r²SCAN single point with Bader charges (8 atoms, 1,125 k-points, spin-polarised): 1.9 min on 4 vCPUs (Intel Xeon)."]}}